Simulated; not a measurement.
{"material": "Cd on InGaP₂(001)", "family": "semiconductors under one contact", "design": {"semiconductor": "InGaP2", "face": "(001)", "contact": "Cd"}, "name": "Cd on InGaP₂(001)", "semiconductor": "InGaP2", "semiconductor_face": "(001)", "contact": "Cd", "contact_structure": "hcp", "contact_space_group": "P6_3/mmc", "spin": "none, so any magnetic order is left out", "terminating_element": null, "segregated_element": null, "method": "Periodic cells of alternating semiconductor and contact, each with two interfaces and its own orientation of the contact, which takes the strain. The learned potential PET-MAD chose each cell's endings and arrangement. Our DFT code then relaxed all but the semiconductor's middle in r²SCAN (PAW, 480 eV). A barrier joins r²SCAN's Fermi level to the bulk's HSE06 band edges through the electrostatic potential in that middle, with spin–orbit coupling in the valence edge. It and the interface energy are means of the cell's two interfaces. The interface energy is against the bulk semiconductor and the strained contact, whose strain energy is the learned potential's, at the chemical potentials given, which are in the middle of any range that is left free, and against the pure element for any added atoms. That with no reservoir has each cell at the potentials that favour it least, of those that the two crystals allow with the difference between the two mixed elements held as given. A relaxation has settled once its forces are under 0.12 eV/Å and the next step promises under 0.03 eV, or once they are under 0.35 eV/Å and two steps have gained under 0.03 eV.", "check_against_measurements": {"summary": "The calculated electron barriers were compared with 84 published values, for cleanly laid metals and a few silicides on 16 semiconductors, and their difference between two semiconductors under one contact was 0.42 eV off (root mean square), or 0.38 eV without two partly finished cases. Diamond, SiC, GaN and ZnO were then set aside, as their barriers had been 0.6 to 1.2 eV off in separate checks of changing the contact, and on the other eleven it was 0.30 eV off, against 0.58 eV for predicting none, with barriers that were 0.16 eV too low on average, and nearly 0.4 eV on ZnS, ZnTe and CdTe. The difference between two contacts on one III–V crystal was worse than predicting none, and so was that between two nitrides or other such compounds on Si or Ge. On Ge, counting a later comparison, six of the seven contacts that were calculated under 0.35 eV measure 0.49 to 0.60. The ordered alloys, InAs, GaSb, AlSb, AlP, BP, BAs, BeTe, CdSe, the polar faces of CdS, compound contacts on any of these but Si and Ge, hole barriers, interface energies and the effect of changing the face are unchecked.", "properties": {"electron barrier": {"bar": "missed, with an error in a change of 0.42 eV, against a bar of 0.40 and 1.50 for predicting no change, once two partly finished cases are counted", "least_change_taken_as_resolved": "0.45 eV"}}, "failed": {"a barrier's change between two contacts on one III–V crystal": "an error in a change of 0.22 eV, against a bar of 0.40 and 0.17 for predicting no change", "a barrier's change between two nitrides or other such compounds on Si or Ge": "an error in a change of 0.36 eV, against a bar of 0.40 and 0.26 for predicting no change"}}, "notes": ["every interface is clean and at 0 K; the search lets the outer 3 to 4 Å of each crystal mix, which for a reactive metal can take up most or all of the contact, as that may be only 11 Å thick", "the search is short and can miss the lowest arrangement, and the barriers have no image lowering or band bending", "the k-mesh is shifted to leave out the zone's centre, so states at a band's very edge aren't sampled; a negative barrier means that the Fermi level lies in the band, and its size is rough", "VASP supplied the band edges' small steps from the k-mesh to the true extrema, and the spin–orbit shift", "the two mixed elements' chemical potentials differ as the energies of formation of InP and GaP do, or as nearly as the contact allows", "InGaP₂ is an ordered crystal, which stands for the alloy with equal parts"], "caution": "Some of these results are doubtful; see the notes after them.", "electron_barrier_eV": 1.27, "hole_barrier_eV": 0.46, "hse06_band_gap_eV": 1.73, "interface_energy_J_per_m2": 0.52, "interface_energy_with_no_reservoir_J_per_m2": 0.67, "values_are": "means over the cells", "cells_without_a_result": 0, "barrier_standard_error_eV": 0.07, "barrier_standard_error_is": "from the 0.14 eV by which such a contact's cells usually scatter", "chemical_potentials_against_the_elements_eV": {"In": -0.35, "Ga": -0.64, "P": -0.35, "Cd": 0.0}, "cells": [{"contact_face": "(10-10)", "contact_strains_percent": [-2.1, -4.6], "area_angstrom2": 64.1, "formula": "Cd40Ga16In16P36", "electron_barrier_eV": 1.25, "hole_barrier_eV": 0.48, "interface_energy_J_per_m2": 0.47, "k_mesh": [4, 4, 1], "largest_force_eV_per_angstrom": 0.028, "relaxation_settled": true, "thickest_mixed_layer_angstrom": 0.0, "contact_atoms": 40, "contact_atoms_over_3.6_angstrom_from_the_semiconductors": 32, "structure_from_the_learned_potential": {"lattice_angstrom": [[8.004, 0.0, 0.0], [0.0, 8.004, 0.0], [-2.434, 4.673, 38.63]], "species": ["Cd", "Cd", "Cd", "Cd", "Cd", "Cd", "Cd", "Cd", "Cd", "Cd", "Cd", "Cd", "P", "P", "P", "P", "In", "In", "In", "In", "P", "P", "P", "P", "Ga", "Ga", "Ga", "Ga", "P", "P", "P", "P", "In", "In", "In", "In", "P", "P", "P", "P", "Ga", "Ga", "Ga", "Ga", "P", "P", "P", "P", "In", "In", "In", "In", "P", "P", "P", "P", "Ga", "Ga", "Ga", "Ga", "P", "P", "P", "P", "In", "In", "In", "In", "P", "P", "P", "P", "Ga", "Ga", "Ga", "Ga", "P", "P", "P", "P", "Cd", "Cd", "Cd", "Cd", "Cd", "Cd", "Cd", "Cd", "Cd", "Cd", "Cd", "Cd", "Cd", "Cd", "Cd", "Cd", "Cd", "Cd", "Cd", "Cd", "Cd", "Cd", "Cd", "Cd", "Cd", "Cd", "Cd", "Cd"], "cartesian_positions_angstrom": [[2.945, 2.887, -15.35], [6.946, 6.889, -15.35], [5.105, 1.052, -15.381], [1.103, 5.055, -15.381], [8.028, 1.993, -15.251], [4.026, 5.995, -15.251], [2.001, -0.031, -15.214], [6.003, 3.972, -15.214], [3.977, 7.932, -12.899], [4.044, 4.068, -12.893], [7.979, 3.93, -12.899], [0.042, 0.066, -12.893], [2.007, 4.011, -11.465], [6.009, 8.012, -11.465], [2.01, 8.01, -11.386], [6.013, 4.009, -11.386], [2.009, 2.03, -9.889], [1.992, 5.99, -9.886], [6.011, 6.033, -9.888], [5.994, 1.988, -9.886], [0.0, 2.006, -8.327], [4.003, 6.008, -8.327], [-0.001, 6.009, -8.316], [4.001, 2.007, -8.317], [0.008, 0.008, -7.023], [-0.003, 4.006, -7.024], [3.999, 8.008, -7.024], [4.01, 4.01, -7.024], [6.006, -0.0, -5.711], [6.006, 4.003, -5.705], [2.004, 8.004, -5.705], [2.004, 4.002, -5.711], [6.003, 6.003, -4.164], [6.003, 2.001, -4.164], [2.001, 6.003, -4.164], [2.001, 2.001, -4.164], [8.004, 6.003, -2.616], [0.0, 2.001, -2.616], [4.002, 6.003, -2.616], [4.002, 2.001, -2.616], [0.0, 0.0, -1.308], [0.0, 4.002, -1.308], [4.002, 8.004, -1.308], [4.002, 4.002, -1.308], [6.003, 0.0, 0.0], [6.003, 4.002, 0.0], [2.001, 8.004, 0.0], [2.001, 4.002, 0.0], [6.003, 6.003, 1.549], [6.003, 2.001, 1.549], [2.001, 6.003, 1.549], [2.001, 2.001, 1.549], [8.004, 6.003, 3.098], [0.0, 2.001, 3.098], [4.002, 6.003, 3.098], [4.002, 2.001, 3.098], [0.0, 0.0, 4.406], [0.0, 4.002, 4.406], [4.002, 8.004, 4.406], [4.002, 4.002, 4.406], [6.002, -0.006, 5.705], [6.002, 3.998, 5.706], [2.001, 8.0, 5.706], [2.001, 3.996, 5.705], [6.002, 1.995, 7.266], [1.999, 5.997, 7.267], [6.001, 5.999, 7.268], [1.997, 1.997, 7.269], [4.0, 5.993, 8.809], [8.001, 1.991, 8.81], [4.001, 1.991, 8.808], [-0.0, 5.993, 8.81], [4.003, 3.991, 10.13], [8.003, 3.991, 10.13], [0.002, -0.011, 10.13], [4.0, 7.993, 10.13], [2.001, 3.989, 11.432], [6.003, 7.991, 11.432], [6.003, 3.99, 11.44], [2.001, -0.012, 11.44], [2.017, 5.992, 12.918], [6.019, 1.99, 12.918], [2.006, 1.984, 12.92], [6.008, 5.986, 12.92], [2.576, 3.899, 15.1], [6.578, 7.901, 15.1], [4.144, 1.47, 15.221], [0.142, 5.472, 15.221], [3.902, 6.57, 15.173], [7.904, 2.568, 15.173], [1.484, 0.143, 15.257], [5.486, 4.145, 15.258], [5.933, 1.028, 17.84], [3.875, 2.97, 17.902], [7.877, 6.972, 17.902], [1.931, 5.03, 17.84], [6.982, 3.962, 17.936], [4.952, 5.935, 17.97], [0.95, 1.933, 17.97], [2.98, 7.964, 17.936], [5.4, 2.461, 20.532], [3.359, 4.424, 20.566], [7.361, 8.426, 20.566], [1.398, 6.464, 20.532], [6.385, 5.454, 20.649], [4.383, 7.459, 20.654], [8.385, 3.457, 20.654], [2.382, 1.452, 20.649]]}, "structure_relaxed_in_r2scan": {"lattice_angstrom": [[8.004, 0.0, 0.0], [0.0, 8.004, 0.0], [-2.839, 4.278, 38.989]], "species": ["Cd", "Cd", "Cd", "Cd", "Cd", "Cd", "Cd", "Cd", "Cd", "Cd", "Cd", "Cd", "P", "P", "P", "P", "In", "In", "In", "In", "P", "P", "P", "P", "Ga", "Ga", "Ga", "Ga", "P", "P", "P", "P", "In", "In", "In", "In", "P", "P", "P", "P", "Ga", "Ga", "Ga", "Ga", "P", "P", "P", "P", "In", "In", "In", "In", "P", "P", "P", "P", "Ga", "Ga", "Ga", "Ga", "P", "P", "P", "P", "In", "In", "In", "In", "P", "P", "P", "P", "Ga", "Ga", "Ga", "Ga", "P", "P", "P", "P", "Cd", "Cd", "Cd", "Cd", "Cd", "Cd", "Cd", "Cd", "Cd", "Cd", "Cd", "Cd", "Cd", "Cd", "Cd", "Cd", "Cd", "Cd", "Cd", "Cd", "Cd", "Cd", "Cd", "Cd", "Cd", "Cd", "Cd", "Cd"], "cartesian_positions_angstrom": [[2.912, 2.839, -15.342], [6.914, 6.841, -15.342], [5.108, 1.038, -15.373], [1.106, 5.04, -15.373], [8.008, 1.957, -15.279], [4.006, 5.959, -15.279], [1.991, -0.059, -15.139], [5.993, 3.943, -15.139], [3.977, 7.931, -12.896], [4.001, 4.074, -12.883], [7.979, 3.929, -12.896], [-0.001, 0.072, -12.883], [1.986, 3.997, -11.464], [5.988, 7.999, -11.464], [1.992, 7.999, -11.424], [5.995, 3.997, -11.424], [2.006, 2.01, -9.904], [1.986, 5.986, -9.904], [6.008, 6.012, -9.904], [5.988, 1.984, -9.904], [-0.004, 1.999, -8.35], [3.998, 6.001, -8.35], [-0.004, 6.002, -8.336], [3.998, 2.0, -8.336], [-0.001, 0.002, -7.032], [-0.006, 3.997, -7.033], [3.997, 7.999, -7.033], [4.001, 4.004, -7.032], [6.0, -0.001, -5.719], [6.001, 4.001, -5.716], [1.999, 8.004, -5.716], [1.998, 4.002, -5.719], [6.003, 6.003, -4.164], [6.003, 2.001, -4.164], [2.001, 6.003, -4.164], [2.001, 2.001, -4.164], [8.004, 6.003, -2.616], [0.0, 2.001, -2.616], [4.002, 6.003, -2.616], [4.002, 2.001, -2.616], [0.0, 0.0, -1.308], [0.0, 4.002, -1.308], [4.002, 8.004, -1.308], [4.002, 4.002, -1.308], [6.003, 0.0, 0.0], [6.003, 4.002, 0.0], [2.001, 8.004, 0.0], [2.001, 4.002, 0.0], [6.003, 6.003, 1.549], [6.003, 2.001, 1.549], [2.001, 6.003, 1.549], [2.001, 2.001, 1.549], [8.004, 6.003, 3.098], [0.0, 2.001, 3.098], [4.002, 6.003, 3.098], [4.002, 2.001, 3.098], [0.0, 0.0, 4.406], [0.0, 4.002, 4.406], [4.002, 8.004, 4.406], [4.002, 4.002, 4.406], [6.007, 0.009, 5.71], [6.006, 4.012, 5.71], [2.004, 8.014, 5.71], [2.005, 4.011, 5.71], [6.018, 2.013, 7.254], [2.016, 6.015, 7.254], [6.018, 6.014, 7.256], [2.016, 2.012, 7.256], [4.018, 6.028, 8.797], [8.02, 2.025, 8.797], [4.02, 2.023, 8.798], [0.018, 6.025, 8.798], [4.019, 4.027, 10.103], [8.023, 4.027, 10.108], [0.017, 0.025, 10.103], [4.02, 8.029, 10.108], [2.026, 4.039, 11.409], [6.028, 8.04, 11.409], [6.021, 4.041, 11.404], [2.019, 0.039, 11.404], [2.058, 6.053, 12.866], [6.06, 2.051, 12.866], [2.059, 2.035, 12.867], [6.061, 6.037, 12.867], [2.651, 4.014, 15.002], [6.653, 8.016, 15.002], [4.193, 1.557, 15.185], [0.191, 5.56, 15.185], [3.993, 6.666, 15.146], [7.995, 2.664, 15.146], [1.535, 0.201, 15.147], [5.537, 4.203, 15.147], [5.97, 0.998, 18.034], [3.989, 3.017, 18.04], [7.991, 7.019, 18.04], [1.968, 5.0, 18.034], [6.99, 4.018, 18.027], [4.976, 6.006, 18.072], [0.974, 2.003, 18.072], [2.988, 8.02, 18.027], [5.2, 2.238, 20.82], [3.219, 4.253, 20.815], [7.221, 8.255, 20.815], [1.198, 6.24, 20.82], [6.235, 5.268, 20.836], [4.187, 7.233, 20.856], [8.189, 3.231, 20.856], [2.233, 1.266, 20.835]]}}, {"contact_face": "(0001)", "contact_strains_percent": [6.1, -0.9], "area_angstrom2": 96.1, "formula": "Cd60Ga24In24P54", "electron_barrier_eV": 1.36, "hole_barrier_eV": 0.37, "interface_energy_J_per_m2": 0.5, "k_mesh": [4, 4, 1], "largest_force_eV_per_angstrom": 0.04, "relaxation_settled": true, "thickest_mixed_layer_angstrom": 0.0, "contact_atoms": 60, "contact_atoms_over_3.6_angstrom_from_the_semiconductors": 48, "structure_from_the_learned_potential": {"lattice_angstrom": [[4.002, 8.004, 0.0], [-8.004, 8.004, 0.0], [-3.259, 5.391, 38.741]], "species": ["Cd", "Cd", "Cd", "Cd", "Cd", "Cd", "Cd", "Cd", "Cd", "Cd", "Cd", "Cd", "Cd", "Cd", "Cd", "Cd", "Cd", "Cd", "P", "P", "P", "P", "P", "P", "In", "In", "In", "In", "In", "In", "P", "P", "P", "P", "P", "P", "Ga", "Ga", "Ga", "Ga", "Ga", "Ga", "P", "P", "P", "P", "P", "P", "In", "In", "In", "In", "In", "In", "P", "P", "P", "P", "P", "P", "Ga", "Ga", "Ga", "Ga", "Ga", "Ga", "P", "P", "P", "P", "P", "P", "In", "In", "In", "In", "In", "In", "P", "P", "P", "P", "P", "P", "Ga", "Ga", "Ga", "Ga", "Ga", "Ga", "P", "P", "P", "P", "P", "P", "In", "In", "In", "In", "In", "In", "P", "P", "P", "P", "P", "P", "Ga", "Ga", "Ga", "Ga", "Ga", "Ga", "P", "P", "P", "P", "P", "P", "Cd", "Cd", "Cd", "Cd", "Cd", "Cd", "Cd", "Cd", "Cd", "Cd", "Cd", "Cd", "Cd", "Cd", "Cd", "Cd", "Cd", "Cd", "Cd", "Cd", "Cd", "Cd", "Cd", "Cd", "Cd", "Cd", "Cd", "Cd", "Cd", "Cd", "Cd", "Cd", "Cd", "Cd", "Cd", "Cd", "Cd", "Cd", "Cd", "Cd", "Cd", "Cd"], "cartesian_positions_angstrom": [[-0.116, 8.768, -15.584], [0.342, 3.192, -15.58], [-3.06, 8.688, -15.518], [-4.731, 11.261, -15.528], [2.831, 8.652, -15.391], [-2.631, 3.295, -15.296], [-4.434, 5.987, -15.201], [-3.458, 13.991, -15.242], [-1.751, 11.289, -15.101], [-6.074, 8.655, -15.122], [1.556, 5.95, -15.095], [-1.427, 6.044, -15.075], [-4.012, 4.122, -12.841], [-0.005, 4.268, -12.925], [-3.961, 15.888, -12.876], [-4.02, 7.85, -12.885], [0.012, 7.731, -12.9], [-3.959, 12.148, -12.891], [-5.998, 12.021, -11.473], [-1.982, 4.03, -11.432], [-1.998, 8.005, -11.452], [2.01, 7.994, -11.452], [-2.003, 12.032, -11.377], [-5.99, 7.994, -11.383], [-1.999, 2.004, -9.922], [-6.008, 10.036, -9.907], [-2.0, 9.994, -9.897], [-2.011, 6.024, -9.881], [2.013, 6.001, -9.896], [-6.005, 6.013, -9.83], [0.007, 10.006, -8.338], [-4.006, 10.012, -8.332], [-0.005, 2.01, -8.339], [0.004, 6.009, -8.333], [-4.016, 14.012, -8.302], [-3.992, 6.009, -8.299], [-3.995, 3.998, -7.023], [-4.0, 8.017, -7.019], [-4.001, 12.005, -7.019], [-0.002, 0.014, -7.024], [0.0, 4.009, -7.034], [0.007, 8.008, -7.032], [-1.996, 12.003, -5.709], [-6.003, 8.006, -5.708], [-6.005, 12.004, -5.709], [2.002, 8.006, -5.707], [-1.995, 4.0, -5.708], [-1.993, 8.007, -5.71], [-2.001, 10.005, -4.164], [-6.003, 6.003, -4.164], [-6.003, 10.005, -4.164], [2.001, 6.003, -4.164], [-2.001, 2.001, -4.164], [-2.001, 6.003, -4.164], [0.0, 10.005, -2.616], [-4.002, 6.003, -2.616], [-4.002, 10.005, -2.616], [-4.002, 14.007, -2.616], [0.0, 2.001, -2.616], [0.0, 6.003, -2.616], [-4.002, 4.002, -1.308], [-4.002, 8.004, -1.308], [-4.002, 12.006, -1.308], [0.0, 0.0, -1.308], [0.0, 4.002, -1.308], [0.0, 8.004, -1.308], [-2.001, 12.006, 0.0], [-6.003, 8.004, 0.0], [-6.003, 12.006, 0.0], [2.001, 8.004, 0.0], [-2.001, 4.002, 0.0], [-2.001, 8.004, 0.0], [-2.001, 10.005, 1.549], [-6.003, 6.003, 1.549], [-6.003, 10.005, 1.549], [2.001, 6.003, 1.549], [-2.001, 2.001, 1.549], [-2.001, 6.003, 1.549], [0.0, 10.005, 3.098], [-4.002, 6.003, 3.098], [-4.002, 10.005, 3.098], [-4.002, 14.007, 3.098], [0.0, 2.001, 3.098], [0.0, 6.003, 3.098], [-4.002, 4.002, 4.406], [-4.002, 8.004, 4.406], [-4.002, 12.006, 4.406], [0.0, 0.0, 4.406], [0.0, 4.002, 4.406], [0.0, 8.004, 4.406], [-2.002, 12.001, 5.701], [-6.002, 8.0, 5.71], [-6.0, 11.996, 5.7], [2.001, 7.999, 5.71], [-2.001, 3.994, 5.698], [-2.0, 8.002, 5.71], [-2.0, 5.991, 7.262], [2.003, 5.989, 7.265], [-2.009, 2.002, 7.271], [-2.008, 13.998, 7.268], [-2.002, 10.008, 7.273], [-5.998, 10.004, 7.274], [0.0, 5.964, 8.801], [-4.003, 5.992, 8.802], [-0.003, 1.998, 8.806], [-4.006, 13.981, 8.816], [-0.005, 10.021, 8.818], [-3.999, 10.004, 8.824], [-0.001, 7.982, 10.076], [4.001, 7.995, 10.102], [-3.998, 7.986, 10.116], [0.004, 3.976, 10.16], [-4.002, 4.022, 10.16], [-3.997, 11.993, 10.17], [1.986, 7.991, 11.38], [-6.009, 7.985, 11.407], [-1.98, 7.962, 11.396], [-1.999, 3.998, 11.479], [-6.001, 11.984, 11.488], [-1.997, 12.021, 11.491], [-6.011, 9.948, 12.926], [-1.844, 9.951, 12.853], [1.846, 9.951, 12.882], [1.942, 6.034, 12.891], [-1.868, 6.008, 12.938], [-2.063, 14.04, 12.955], [-4.37, 7.876, 15.098], [-0.041, 10.651, 15.108], [-7.362, 7.961, 15.099], [0.263, 5.222, 15.197], [-4.597, 13.236, 15.307], [-1.371, 7.945, 15.193], [1.655, 7.913, 15.252], [-1.0, 2.593, 15.468], [-3.128, 10.596, 15.397], [-2.716, 5.224, 15.603], [-1.648, 13.19, 15.647], [-6.058, 10.661, 15.665], [-4.633, 11.354, 18.209], [-2.973, 8.682, 17.908], [-1.276, 6.03, 18.121], [0.34, 3.357, 18.172], [-5.961, 8.667, 18.002], [-4.291, 6.04, 18.167], [-2.636, 3.321, 18.091], [3.037, 8.693, 18.007], [-3.341, 14.065, 18.028], [-1.623, 11.312, 18.098], [0.025, 8.701, 17.83], [1.683, 6.031, 17.927], [-4.7, 13.174, 20.66], [-3.019, 10.534, 20.779], [-1.341, 7.821, 20.598], [0.303, 5.135, 20.684], [-6.016, 10.514, 20.923], [-4.362, 7.862, 20.61], [-2.668, 5.146, 20.83], [-1.029, 2.466, 20.925], [-7.373, 7.899, 20.633], [-1.685, 13.151, 20.736], [-0.02, 10.504, 20.702], [1.642, 7.843, 20.607]]}, "structure_relaxed_in_r2scan": {"lattice_angstrom": [[4.002, 8.004, 0.0], [-8.004, 8.004, 0.0], [-3.257, 5.423, 38.578]], "species": ["Cd", "Cd", "Cd", "Cd", "Cd", "Cd", "Cd", "Cd", "Cd", "Cd", "Cd", "Cd", "Cd", "Cd", "Cd", "Cd", "Cd", "Cd", "P", "P", "P", "P", "P", "P", "In", "In", "In", "In", "In", "In", "P", "P", "P", "P", "P", "P", "Ga", "Ga", "Ga", "Ga", "Ga", "Ga", "P", "P", "P", "P", "P", "P", "In", "In", "In", "In", "In", "In", "P", "P", "P", "P", "P", "P", "Ga", "Ga", "Ga", "Ga", "Ga", "Ga", "P", "P", "P", "P", "P", "P", "In", "In", "In", "In", "In", "In", "P", "P", "P", "P", "P", "P", "Ga", "Ga", "Ga", "Ga", "Ga", "Ga", "P", "P", "P", "P", "P", "P", "In", "In", "In", "In", "In", "In", "P", "P", "P", "P", "P", "P", "Ga", "Ga", "Ga", "Ga", "Ga", "Ga", "P", "P", "P", "P", "P", "P", "Cd", "Cd", "Cd", "Cd", "Cd", "Cd", "Cd", "Cd", "Cd", "Cd", "Cd", "Cd", "Cd", "Cd", "Cd", "Cd", "Cd", "Cd", "Cd", "Cd", "Cd", "Cd", "Cd", "Cd", "Cd", "Cd", "Cd", "Cd", "Cd", "Cd", "Cd", "Cd", "Cd", "Cd", "Cd", "Cd", "Cd", "Cd", "Cd", "Cd", "Cd", "Cd"], "cartesian_positions_angstrom": [[-0.105, 8.77, -15.535], [0.344, 3.183, -15.531], [-3.054, 8.702, -15.492], [-4.713, 11.242, -15.514], [2.857, 8.655, -15.377], [-2.638, 3.291, -15.299], [-4.43, 5.99, -15.202], [-3.456, 13.989, -15.225], [-1.739, 11.294, -15.105], [-6.074, 8.648, -15.122], [1.553, 5.961, -15.069], [-1.451, 6.054, -15.033], [-4.009, 4.09, -12.844], [-0.02, 4.31, -12.915], [-3.966, 15.903, -12.86], [-4.016, 7.847, -12.877], [0.011, 7.655, -12.868], [-3.983, 12.159, -12.873], [-6.018, 12.02, -11.471], [-1.987, 4.025, -11.433], [-1.998, 8.007, -11.454], [2.01, 7.997, -11.449], [-2.008, 12.027, -11.397], [-5.987, 8.0, -11.396], [-1.997, 2.003, -9.918], [-6.008, 10.033, -9.908], [-1.999, 9.998, -9.901], [-2.018, 6.023, -9.884], [2.019, 6.0, -9.896], [-6.0, 6.011, -9.846], [0.007, 10.006, -8.346], [-4.005, 10.011, -8.343], [-0.003, 2.006, -8.344], [0.004, 6.008, -8.345], [-4.008, 14.009, -8.315], [-3.996, 6.008, -8.308], [-3.998, 3.996, -7.024], [-4.003, 8.017, -7.021], [-4.001, 12.003, -7.022], [-0.001, 0.011, -7.026], [-0.001, 4.008, -7.036], [0.005, 8.005, -7.036], [-1.999, 12.004, -5.716], [-6.004, 8.007, -5.715], [-6.006, 12.005, -5.718], [2.001, 8.007, -5.717], [-1.997, 4.001, -5.716], [-1.996, 8.007, -5.719], [-2.001, 10.005, -4.164], [-6.003, 6.003, -4.164], [-6.003, 10.005, -4.164], [2.001, 6.003, -4.164], [-2.001, 2.001, -4.164], [-2.001, 6.003, -4.164], [0.0, 10.005, -2.616], [-4.002, 6.003, -2.616], [-4.002, 10.005, -2.616], [-4.002, 14.007, -2.616], [0.0, 2.001, -2.616], [0.0, 6.003, -2.616], [-4.002, 4.002, -1.308], [-4.002, 8.004, -1.308], [-4.002, 12.006, -1.308], [0.0, 0.0, -1.308], [0.0, 4.002, -1.308], [0.0, 8.004, -1.308], [-2.001, 12.006, 0.0], [-6.003, 8.004, 0.0], [-6.003, 12.006, 0.0], [2.001, 8.004, 0.0], [-2.001, 4.002, 0.0], [-2.001, 8.004, 0.0], [-2.001, 10.005, 1.549], [-6.003, 6.003, 1.549], [-6.003, 10.005, 1.549], [2.001, 6.003, 1.549], [-2.001, 2.001, 1.549], [-2.001, 6.003, 1.549], [0.0, 10.005, 3.098], [-4.002, 6.003, 3.098], [-4.002, 10.005, 3.098], [-4.002, 14.007, 3.098], [0.0, 2.001, 3.098], [0.0, 6.003, 3.098], [-4.002, 4.002, 4.406], [-4.002, 8.004, 4.406], [-4.002, 12.006, 4.406], [0.0, 0.0, 4.406], [0.0, 4.002, 4.406], [0.0, 8.004, 4.406], [-2.003, 12.002, 5.715], [-6.003, 8.002, 5.72], [-6.002, 11.997, 5.713], [2.0, 8.001, 5.72], [-2.003, 3.997, 5.711], [-2.001, 8.004, 5.72], [-2.002, 5.994, 7.266], [2.002, 5.99, 7.268], [-2.01, 2.003, 7.275], [-2.007, 14.001, 7.272], [-2.004, 10.007, 7.279], [-5.999, 10.002, 7.28], [-0.001, 5.974, 8.815], [-4.003, 5.996, 8.819], [-0.005, 1.999, 8.823], [-4.007, 13.986, 8.828], [-0.006, 10.02, 8.835], [-4.0, 10.002, 8.846], [-0.002, 7.986, 10.096], [3.992, 7.995, 10.114], [-3.997, 7.986, 10.134], [-0.004, 3.985, 10.161], [-4.01, 4.022, 10.168], [-3.999, 12.0, 10.173], [1.986, 7.991, 11.403], [-6.016, 7.974, 11.418], [-1.981, 7.97, 11.421], [-2.006, 4.004, 11.481], [-6.008, 11.998, 11.483], [-2.005, 12.023, 11.5], [-5.972, 9.956, 12.89], [-1.798, 9.966, 12.867], [1.888, 9.967, 12.889], [1.987, 6.026, 12.899], [-1.816, 6.006, 12.935], [-2.036, 14.04, 12.962], [-4.352, 7.848, 15.123], [-0.034, 10.595, 15.197], [-7.346, 7.936, 15.137], [0.282, 5.212, 15.225], [-4.605, 13.227, 15.35], [-1.358, 7.924, 15.212], [1.664, 7.912, 15.249], [-1.004, 2.585, 15.505], [-3.13, 10.578, 15.44], [-2.706, 5.201, 15.595], [-1.63, 13.172, 15.64], [-6.061, 10.635, 15.647], [-4.65, 11.366, 18.173], [-2.976, 8.687, 17.91], [-1.282, 6.038, 18.091], [0.343, 3.372, 18.151], [-5.962, 8.664, 17.972], [-4.301, 6.053, 18.14], [-2.637, 3.335, 18.052], [3.036, 8.702, 17.986], [-3.332, 14.058, 18.025], [-1.629, 11.327, 18.087], [0.025, 8.702, 17.852], [1.691, 6.038, 17.937], [-4.699, 13.161, 20.626], [-3.027, 10.54, 20.711], [-1.354, 7.83, 20.53], [0.294, 5.153, 20.624], [-6.022, 10.523, 20.82], [-4.379, 7.875, 20.555], [-2.677, 5.163, 20.716], [-1.037, 2.488, 20.823], [-7.384, 7.91, 20.556], [-1.69, 13.142, 20.691], [-0.025, 10.526, 20.629], [1.64, 7.86, 20.532]]}}, {"contact_face": "(0001)", "contact_strains_percent": [1.0, -2.8], "area_angstrom2": 112.1, "formula": "Cd60Ga28In28P63", "electron_barrier_eV": 1.23, "hole_barrier_eV": 0.5, "interface_energy_J_per_m2": 0.55, "rough_electron_barriers_at_the_semiconductors_upper_and_lower_faces_from_the_field_in_its_middle_eV": [1.33, 1.13], "k_mesh": [4, 2, 1], "largest_force_eV_per_angstrom": 0.053, "relaxation_settled": true, "thickest_mixed_layer_angstrom": 0.0, "contact_atoms": 60, "contact_atoms_over_3.6_angstrom_from_the_semiconductors": 45, "structure_from_the_learned_potential": {"lattice_angstrom": [[4.002, 8.004, 0.0], [-12.006, 4.002, 0.0], [0.119, -4.376, 36.647]], "species": ["Cd", "Cd", "Cd", "Cd", "Cd", "Cd", "Cd", "Cd", "Cd", "Cd", "Cd", "Cd", "Cd", "Cd", "Cd", "Cd", "Cd", "Cd", "Cd", "Cd", "Cd", "Cd", "Cd", "P", "P", "P", "P", "P", "P", "P", "In", "In", "In", "In", "In", "In", "In", "P", "P", "P", "P", "P", "P", "P", "Ga", "Ga", "Ga", "Ga", "Ga", "Ga", "Ga", "P", "P", "P", "P", "P", "P", "P", "In", "In", "In", "In", "In", "In", "In", "P", "P", "P", "P", "P", "P", "P", "Ga", "Ga", "Ga", "Ga", "Ga", "Ga", "Ga", "P", "P", "P", "P", "P", "P", "P", "In", "In", "In", "In", "In", "In", "In", "P", "P", "P", "P", "P", "P", "P", "Ga", "Ga", "Ga", "Ga", "Ga", "Ga", "Ga", "P", "P", "P", "P", "P", "P", "P", "In", "In", "In", "In", "In", "In", "In", "P", "P", "P", "P", "P", "P", "P", "Ga", "Ga", "Ga", "Ga", "Ga", "Ga", "Ga", "P", "P", "P", "P", "P", "P", "P", "Cd", "Cd", "Cd", "Cd", "Cd", "Cd", "Cd", "Cd", "Cd", "Cd", "Cd", "Cd", "Cd", "Cd", "Cd", "Cd", "Cd", "Cd", "Cd", "Cd", "Cd", "Cd", "Cd", "Cd", "Cd", "Cd", "Cd", "Cd", "Cd", "Cd", "Cd", "Cd", "Cd", "Cd", "Cd", "Cd", "Cd"], "cartesian_positions_angstrom": [[3.659, 8.085, -15.956], [-6.442, 4.507, -15.757], [0.782, 7.78, -15.813], [-5.034, 7.269, -15.657], [-0.536, 5.121, -15.624], [-3.448, 4.832, -15.609], [-8.069, 6.944, -15.484], [-9.426, 4.295, -15.603], [1.034, 2.692, -15.423], [-3.761, 9.913, -15.31], [-2.114, 7.439, -15.091], [-6.719, 9.697, -15.182], [-4.819, 2.154, -15.207], [2.346, 5.441, -15.138], [-1.875, 2.386, -14.997], [-6.147, 6.022, -13.258], [-0.002, 8.172, -12.947], [-7.968, 11.767, -13.035], [-8.0, 3.471, -12.897], [-3.991, 8.347, -12.866], [-0.01, 3.935, -12.924], [-8.054, 8.458, -12.83], [-3.913, 3.628, -12.866], [2.036, 8.011, -11.53], [-5.978, 4.021, -11.456], [-9.998, 3.982, -11.498], [-6.011, 7.999, -11.404], [-1.988, 8.028, -11.43], [1.973, 4.02, -11.425], [-1.972, 4.022, -11.403], [-9.991, 5.988, -9.942], [1.946, 6.045, -9.922], [-1.95, 1.981, -9.924], [-2.006, 6.028, -9.891], [-6.036, 10.076, -9.857], [-1.982, 9.984, -9.849], [-6.004, 5.995, -9.798], [-8.049, 10.012, -8.338], [-3.96, 2.01, -8.338], [-4.01, 10.016, -8.326], [0.028, 1.991, -8.343], [-0.013, 6.021, -8.321], [-8.035, 5.999, -8.313], [-3.982, 6.01, -8.299], [-8.006, 4.005, -7.009], [-8.018, 8.016, -7.029], [-3.982, 3.997, -7.017], [-4.003, 8.016, -7.012], [-0.0, 0.005, -7.029], [0.009, 4.001, -7.042], [0.003, 8.015, -7.022], [-10.007, 3.998, -5.708], [-10.008, 8.004, -5.712], [-5.993, 3.999, -5.715], [-6.012, 8.006, -5.717], [2.004, 8.006, -5.711], [-1.984, 4.0, -5.712], [-1.999, 8.009, -5.71], [-6.003, 10.005, -4.164], [-10.005, 6.003, -4.164], [-6.003, 2.001, -4.164], [-6.003, 6.003, -4.164], [2.001, 6.003, -4.164], [-2.001, 2.001, -4.164], [-2.001, 6.003, -4.164], [-4.002, 10.005, -2.616], [-8.004, 6.003, -2.616], [-4.002, 2.001, -2.616], [-4.002, 6.003, -2.616], [-8.004, 10.005, -2.616], [0.0, 2.001, -2.616], [0.0, 6.003, -2.616], [-8.004, 4.002, -1.308], [-8.004, 8.004, -1.308], [-4.002, 4.002, -1.308], [-4.002, 8.004, -1.308], [0.0, 0.0, -1.308], [0.0, 4.002, -1.308], [0.0, 8.004, -1.308], [-10.005, 4.002, 0.0], [-10.005, 8.004, 0.0], [-6.003, 4.002, 0.0], [-6.003, 8.004, 0.0], [2.001, 8.004, 0.0], [-2.001, 4.002, 0.0], [-2.001, 8.004, 0.0], [-6.003, 10.005, 1.549], [-10.005, 6.003, 1.549], [-6.003, 2.001, 1.549], [-6.003, 6.003, 1.549], [2.001, 6.003, 1.549], [-2.001, 2.001, 1.549], [-2.001, 6.003, 1.549], [-4.002, 10.005, 3.098], [-8.004, 6.003, 3.098], [-4.002, 2.001, 3.098], [-4.002, 6.003, 3.098], [-8.004, 10.005, 3.098], [0.0, 2.001, 3.098], [0.0, 6.003, 3.098], [-8.004, 4.002, 4.406], [-8.004, 8.004, 4.406], [-4.002, 4.002, 4.406], [-4.002, 8.004, 4.406], [0.0, 0.0, 4.406], [0.0, 4.002, 4.406], [0.0, 8.004, 4.406], [-10.003, 3.994, 5.703], [-10.005, 8.002, 5.707], [-6.001, 3.992, 5.706], [-6.002, 8.0, 5.708], [1.999, 8.002, 5.704], [-2.001, 4.0, 5.709], [-2.001, 8.001, 5.708], [-10.005, 5.996, 7.261], [2.0, 6.005, 7.269], [-6.003, 5.994, 7.265], [-2.011, 1.996, 7.269], [-6.0, 10.002, 7.271], [-2.002, 6.002, 7.272], [-2.005, 9.999, 7.276], [-0.003, 1.985, 8.799], [-8.005, 5.978, 8.801], [-8.005, 10.017, 8.808], [-0.001, 6.007, 8.815], [-4.005, 5.989, 8.815], [-4.007, 1.997, 8.824], [-4.004, 9.978, 8.824], [-7.991, 7.997, 10.089], [0.001, 3.985, 10.103], [-8.01, 3.976, 10.136], [-4.014, 3.999, 10.147], [-3.998, 7.972, 10.153], [0.001, 8.004, 10.152], [-12.002, 4.007, 10.152], [-9.992, 7.971, 11.375], [-1.99, 3.992, 11.428], [-6.019, 7.985, 11.429], [-6.019, 3.991, 11.457], [-1.995, 7.984, 11.476], [-10.0, 3.992, 11.467], [2.003, 8.012, 11.469], [2.056, 5.943, 12.837], [-9.894, 6.022, 12.904], [-6.21, 5.998, 12.917], [-1.841, 5.98, 12.931], [-2.098, 10.006, 12.925], [-2.041, 2.009, 12.939], [-6.043, 9.978, 12.908], [-3.87, 8.729, 15.005], [-0.644, 4.012, 14.984], [-8.341, 11.036, 15.094], [-3.602, 3.735, 15.119], [-8.094, 5.883, 15.252], [0.654, 6.714, 15.326], [-9.728, 8.294, 15.378], [-0.936, 9.076, 15.528], [-6.79, 8.547, 15.407], [-6.522, 3.49, 15.532], [-11.103, 5.634, 15.579], [-5.412, 11.259, 15.527], [-5.13, 6.121, 15.665], [-2.004, 1.337, 15.759], [-2.234, 6.351, 15.82], [-9.618, 6.661, 18.13], [-8.267, 9.394, 18.074], [0.783, 5.094, 18.212], [-2.123, 4.807, 18.714], [-10.952, 4.004, 18.358], [2.131, 7.703, 18.444], [-0.78, 7.478, 18.297], [-3.757, 7.233, 18.243], [-6.699, 6.944, 18.169], [-0.563, 2.44, 18.223], [-3.474, 2.196, 18.248], [-2.406, 9.913, 18.269], [-5.321, 9.632, 18.245], [-5.065, 4.6, 18.512], [-8.014, 4.306, 18.464]]}, "structure_relaxed_in_r2scan": {"lattice_angstrom": [[4.002, 8.004, 0.0], [-12.006, 4.002, 0.0], [0.148, -4.257, 36.454]], "species": ["Cd", "Cd", "Cd", "Cd", "Cd", "Cd", "Cd", "Cd", "Cd", "Cd", "Cd", "Cd", "Cd", "Cd", "Cd", "Cd", "Cd", "Cd", "Cd", "Cd", "Cd", "Cd", "Cd", "P", "P", "P", "P", "P", "P", "P", "In", "In", "In", "In", "In", "In", "In", "P", "P", "P", "P", "P", "P", "P", "Ga", "Ga", "Ga", "Ga", "Ga", "Ga", "Ga", "P", "P", "P", "P", "P", "P", "P", "In", "In", "In", "In", "In", "In", "In", "P", "P", "P", "P", "P", "P", "P", "Ga", "Ga", "Ga", "Ga", "Ga", "Ga", "Ga", "P", "P", "P", "P", "P", "P", "P", "In", "In", "In", "In", "In", "In", "In", "P", "P", "P", "P", "P", "P", "P", "Ga", "Ga", "Ga", "Ga", "Ga", "Ga", "Ga", "P", "P", "P", "P", "P", "P", "P", "In", "In", "In", "In", "In", "In", "In", "P", "P", "P", "P", "P", "P", "P", "Ga", "Ga", "Ga", "Ga", "Ga", "Ga", "Ga", "P", "P", "P", "P", "P", "P", "P", "Cd", "Cd", "Cd", "Cd", "Cd", "Cd", "Cd", "Cd", "Cd", "Cd", "Cd", "Cd", "Cd", "Cd", "Cd", "Cd", "Cd", "Cd", "Cd", "Cd", "Cd", "Cd", "Cd", "Cd", "Cd", "Cd", "Cd", "Cd", "Cd", "Cd", "Cd", "Cd", "Cd", "Cd", "Cd", "Cd", "Cd"], "cartesian_positions_angstrom": [[3.629, 8.095, -15.889], [-6.426, 4.505, -15.713], [0.761, 7.748, -15.766], [-5.033, 7.243, -15.606], [-0.55, 5.111, -15.589], [-3.452, 4.828, -15.592], [-8.09, 6.927, -15.463], [-9.431, 4.303, -15.571], [1.022, 2.672, -15.412], [-3.758, 9.915, -15.308], [-2.117, 7.427, -15.018], [-6.711, 9.708, -15.187], [-4.804, 2.139, -15.256], [2.347, 5.431, -15.194], [-1.876, 2.384, -14.954], [-6.24, 6.025, -13.213], [0.002, 8.218, -12.934], [-7.956, 11.686, -13.0], [-8.006, 3.465, -12.9], [-4.008, 8.372, -12.859], [0.004, 3.915, -12.92], [-8.047, 8.499, -12.853], [-3.948, 3.621, -12.876], [2.038, 8.009, -11.535], [-5.986, 4.035, -11.454], [-9.986, 3.991, -11.493], [-6.02, 7.996, -11.408], [-1.993, 8.028, -11.448], [1.991, 4.023, -11.445], [-1.981, 4.013, -11.438], [-9.972, 5.996, -9.948], [1.941, 6.042, -9.935], [-1.941, 1.983, -9.942], [-2.007, 6.018, -9.914], [-6.031, 10.084, -9.861], [-1.981, 9.98, -9.86], [-5.996, 5.999, -9.798], [-8.052, 10.008, -8.351], [-3.952, 2.008, -8.356], [-4.005, 10.013, -8.334], [0.036, 1.994, -8.359], [-0.018, 6.017, -8.336], [-8.026, 6.0, -8.317], [-3.972, 6.008, -8.311], [-8.004, 4.004, -7.01], [-8.016, 8.016, -7.028], [-3.982, 3.994, -7.023], [-3.999, 8.012, -7.013], [0.001, 0.004, -7.039], [0.007, 3.999, -7.048], [0.003, 8.013, -7.032], [-10.01, 3.999, -5.718], [-10.01, 8.005, -5.72], [-5.993, 4.0, -5.723], [-6.01, 8.007, -5.724], [2.004, 8.007, -5.724], [-1.986, 4.0, -5.721], [-1.996, 8.01, -5.718], [-6.003, 10.005, -4.164], [-10.005, 6.003, -4.164], [-6.003, 2.001, -4.164], [-6.003, 6.003, -4.164], [2.001, 6.003, -4.164], [-2.001, 2.001, -4.164], [-2.001, 6.003, -4.164], [-4.002, 10.005, -2.616], [-8.004, 6.003, -2.616], [-4.002, 2.001, -2.616], [-4.002, 6.003, -2.616], [-8.004, 10.005, -2.616], [0.0, 2.001, -2.616], [0.0, 6.003, -2.616], [-8.004, 4.002, -1.308], [-8.004, 8.004, -1.308], [-4.002, 4.002, -1.308], [-4.002, 8.004, -1.308], [0.0, 0.0, -1.308], [0.0, 4.002, -1.308], [0.0, 8.004, -1.308], [-10.005, 4.002, 0.0], [-10.005, 8.004, 0.0], [-6.003, 4.002, 0.0], [-6.003, 8.004, 0.0], [2.001, 8.004, 0.0], [-2.001, 4.002, 0.0], [-2.001, 8.004, 0.0], [-6.003, 10.005, 1.549], [-10.005, 6.003, 1.549], [-6.003, 2.001, 1.549], [-6.003, 6.003, 1.549], [2.001, 6.003, 1.549], [-2.001, 2.001, 1.549], [-2.001, 6.003, 1.549], [-4.002, 10.005, 3.098], [-8.004, 6.003, 3.098], [-4.002, 2.001, 3.098], [-4.002, 6.003, 3.098], [-8.004, 10.005, 3.098], [0.0, 2.001, 3.098], [0.0, 6.003, 3.098], [-8.004, 4.002, 4.406], [-8.004, 8.004, 4.406], [-4.002, 4.002, 4.406], [-4.002, 8.004, 4.406], [0.0, 0.0, 4.406], [0.0, 4.002, 4.406], [0.0, 8.004, 4.406], [-10.002, 3.997, 5.713], [-10.005, 8.005, 5.72], [-6.001, 3.995, 5.718], [-6.003, 8.001, 5.718], [1.999, 8.008, 5.714], [-2.001, 4.001, 5.72], [-2.001, 8.002, 5.719], [-9.997, 5.996, 7.27], [2.002, 6.01, 7.274], [-6.004, 5.996, 7.274], [-2.005, 1.999, 7.28], [-5.995, 10.003, 7.276], [-2.0, 6.002, 7.28], [-2.0, 10.001, 7.284], [0.006, 1.987, 8.818], [-8.0, 5.98, 8.825], [-8.0, 10.025, 8.819], [0.002, 6.014, 8.83], [-4.004, 5.996, 8.833], [-4.002, 2.006, 8.844], [-3.999, 9.982, 8.837], [-7.985, 8.012, 10.097], [0.011, 3.991, 10.11], [-8.004, 3.973, 10.156], [-4.018, 4.012, 10.164], [-3.993, 7.981, 10.164], [0.006, 8.011, 10.162], [-11.991, 4.008, 10.168], [-9.987, 7.984, 11.384], [-1.981, 4.003, 11.427], [-6.012, 8.0, 11.433], [-6.012, 3.985, 11.485], [-1.991, 8.01, 11.489], [-9.992, 3.991, 11.488], [2.01, 8.025, 11.48], [2.049, 5.962, 12.838], [-9.849, 6.035, 12.904], [-6.336, 6.015, 12.887], [-1.826, 5.987, 12.909], [-2.067, 10.005, 12.967], [-2.033, 2.033, 12.925], [-6.004, 9.974, 12.926], [-3.872, 8.72, 15.019], [-0.67, 3.98, 15.012], [-8.355, 10.994, 15.16], [-3.623, 3.709, 15.093], [-8.096, 5.871, 15.273], [0.633, 6.69, 15.352], [-9.752, 8.268, 15.336], [-0.946, 9.06, 15.585], [-6.797, 8.518, 15.386], [-6.531, 3.488, 15.531], [-11.124, 5.604, 15.578], [-5.418, 11.256, 15.527], [-5.112, 6.108, 15.66], [-2.013, 1.305, 15.709], [-2.241, 6.339, 15.805], [-9.619, 6.661, 18.056], [-8.259, 9.396, 17.963], [0.808, 5.102, 18.133], [-2.106, 4.823, 18.584], [-10.948, 4.004, 18.313], [2.156, 7.711, 18.404], [-0.749, 7.484, 18.244], [-3.746, 7.233, 18.246], [-6.709, 6.944, 18.129], [-0.562, 2.446, 18.15], [-3.465, 2.213, 18.155], [-2.405, 9.924, 18.209], [-5.32, 9.635, 18.112], [-5.061, 4.615, 18.416], [-8.022, 4.314, 18.389]]}}, {"contact_face": "(0001)", "contact_strains_percent": [4.4, -7.0], "area_angstrom2": 96.1, "formula": "Cd71Ga24In27P54", "electron_barrier_eV": 1.24, "hole_barrier_eV": 0.49, "interface_energy_J_per_m2": 0.54, "rough_electron_barriers_at_the_semiconductors_upper_and_lower_faces_from_the_field_in_its_middle_eV": [1.19, 1.3], "k_mesh": [4, 2, 1], "largest_force_eV_per_angstrom": 0.064, "relaxation_settled": true, "thickest_mixed_layer_angstrom": 0.1, "contact_atoms": 71, "contact_atoms_over_3.6_angstrom_from_the_semiconductors": 54, "structure_from_the_learned_potential": {"lattice_angstrom": [[-8.004, 0.0, 0.0], [-4.002, -12.006, 0.0], [3.506, 3.589, 42.109]], "species": ["Cd", "Cd", "Cd", "Cd", "Cd", "Cd", "Cd", "Cd", "Cd", "Cd", "Cd", "Cd", "Cd", "Cd", "Cd", "Cd", "Cd", "Cd", "Cd", "P", "P", "P", "P", "P", "P", "In", "In", "In", "In", "In", "In", "P", "P", "P", "P", "P", "P", "Ga", "Ga", "Ga", "Ga", "Ga", "Ga", "P", "P", "P", "P", "P", "P", "In", "In", "In", "In", "In", "In", "P", "P", "P", "P", "P", "P", "Ga", "Ga", "Ga", "Ga", "Ga", "Ga", "P", "P", "P", "P", "P", "P", "In", "In", "In", "In", "In", "In", "P", "P", "P", "P", "P", "P", "Ga", "Ga", "Ga", "Ga", "Ga", "Ga", "P", "P", "P", "P", "P", "P", "In", "In", "In", "In", "In", "In", "P", "P", "P", "P", "P", "P", "Ga", "Ga", "Ga", "Ga", "Ga", "Ga", "P", "P", "P", "P", "P", "P", "In", "Cd", "Cd", "Cd", "In", "In", "Cd", "Cd", "Cd", "Cd", "Cd", "Cd", "Cd", "Cd", "Cd", "Cd", "Cd", "Cd", "Cd", "Cd", "Cd", "Cd", "Cd", "Cd", "Cd", "Cd", "Cd", "Cd", "Cd", "Cd", "Cd", "Cd", "Cd", "Cd", "Cd", "Cd", "Cd", "Cd", "Cd", "Cd", "Cd", "Cd", "Cd", "Cd", "Cd", "Cd", "Cd", "Cd", "Cd", "Cd", "Cd", "Cd", "Cd", "Cd", "Cd"], "cartesian_positions_angstrom": [[-9.282, -4.255, -16.213], [-3.195, -2.357, -15.189], [-4.293, -5.605, -15.392], [-6.02, -3.395, -15.283], [-10.57, -7.836, -15.595], [-7.26, -6.124, -15.177], [-2.295, 0.517, -15.213], [-11.533, -10.565, -15.238], [-5.789, -8.586, -15.164], [-5.485, -0.598, -15.813], [-8.268, -1.596, -15.239], [-8.64, -9.851, -15.046], [-9.812, -5.766, -13.659], [-4.132, -3.832, -12.84], [-8.119, -0.152, -12.775], [-7.851, -8.034, -12.918], [-7.988, -3.394, -12.965], [-3.897, -8.102, -12.934], [-8.094, -12.05, -13.007], [-1.995, -4.019, -11.513], [-10.035, -11.996, -11.459], [-5.878, -8.015, -11.422], [-6.113, -3.96, -11.393], [-9.892, -7.98, -11.453], [-2.154, -0.006, -11.399], [-6.0, -6.0, -9.91], [-6.001, -1.964, -9.874], [-6.002, -10.008, -9.881], [-9.986, -10.004, -9.908], [-2.028, -1.992, -9.876], [-1.973, -5.993, -9.873], [-7.986, -5.998, -8.315], [-3.998, -5.985, -8.338], [-8.002, -9.994, -8.321], [-4.014, -2.008, -8.308], [-8.014, -1.994, -8.33], [-3.988, -10.003, -8.337], [-8.002, -8.0, -7.018], [-8.0, -3.991, -7.025], [-3.999, -8.0, -7.039], [-4.001, -4.003, -7.012], [-8.0, -11.999, -7.023], [0.001, 0.008, -7.026], [-10.007, -8.002, -5.713], [-1.996, -4.005, -5.708], [-5.994, -8.004, -5.714], [-6.003, -4.003, -5.707], [-10.002, -12.008, -5.713], [-5.999, -12.002, -5.71], [-10.005, -10.005, -4.164], [-2.001, -6.003, -4.164], [-6.003, -10.005, -4.164], [-6.003, -6.003, -4.164], [-6.003, -2.001, -4.164], [-2.001, -2.001, -4.164], [-8.004, -10.005, -2.616], [-8.004, -6.003, -2.616], [-4.002, -10.005, -2.616], [-4.002, -6.003, -2.616], [-4.002, -2.001, -2.616], [-8.004, -2.001, -2.616], [-8.004, -8.004, -1.308], [-8.004, -4.002, -1.308], [-4.002, -8.004, -1.308], [-4.002, -4.002, -1.308], [-8.004, -12.006, -1.308], [0.0, 0.0, -1.308], [-10.005, -8.004, 0.0], [-2.001, -4.002, 0.0], [-6.003, -8.004, 0.0], [-6.003, -4.002, 0.0], [-10.005, -12.006, 0.0], [-6.003, -12.006, 0.0], [-10.005, -10.005, 1.549], [-2.001, -6.003, 1.549], [-6.003, -10.005, 1.549], [-6.003, -6.003, 1.549], [-6.003, -2.001, 1.549], [-2.001, -2.001, 1.549], [-8.004, -10.005, 3.098], [-8.004, -6.003, 3.098], [-4.002, -10.005, 3.098], [-4.002, -6.003, 3.098], [-4.002, -2.001, 3.098], [-8.004, -2.001, 3.098], [-8.004, -8.004, 4.406], [-8.004, -4.002, 4.406], [-4.002, -8.004, 4.406], [-4.002, -4.002, 4.406], [-8.004, -12.006, 4.406], [0.0, 0.0, 4.406], [-10.006, -8.01, 5.702], [-2.001, -4.002, 5.713], [-6.002, -8.017, 5.708], [-6.002, -4.003, 5.707], [-10.005, -12.013, 5.705], [-6.002, -12.02, 5.715], [-10.015, -10.009, 7.256], [-6.005, -6.01, 7.254], [-10.003, -6.01, 7.26], [-6.002, -10.016, 7.268], [-6.0, -2.004, 7.266], [-2.01, -2.008, 7.289], [-8.016, -10.039, 8.797], [-4.005, -6.014, 8.801], [-8.001, -6.019, 8.801], [-7.995, -1.993, 8.816], [-4.0, -10.001, 8.819], [-4.018, -2.026, 8.839], [-8.02, -8.04, 10.087], [-7.985, -4.007, 10.104], [-3.992, -7.992, 10.127], [-4.052, -0.014, 10.145], [-11.976, -11.997, 10.142], [-4.002, -4.045, 10.146], [-6.023, -8.047, 11.419], [-2.014, -0.018, 11.401], [-9.994, -8.009, 11.43], [-6.006, -4.057, 11.458], [-1.974, -3.963, 11.421], [-6.013, 0.015, 11.511], [-6.295, -6.054, 12.998], [-1.938, -1.962, 12.963], [-10.053, -9.967, 13.01], [-6.073, -2.027, 12.939], [-9.675, -5.976, 12.885], [-6.014, -10.075, 12.979], [-3.873, -5.75, 14.861], [-4.035, -0.572, 14.732], [-4.049, -11.021, 14.906], [-7.955, -1.983, 15.19], [-8.018, -9.698, 15.141], [-8.134, -6.152, 15.241], [-2.55, -3.236, 15.413], [-5.469, -8.121, 15.204], [-10.523, -8.283, 15.483], [-5.515, -3.425, 15.395], [-9.939, -11.506, 16.947], [-0.864, -0.376, 17.573], [-6.893, -5.042, 17.701], [-9.81, -6.076, 17.74], [-7.342, -10.65, 18.139], [-4.066, -4.195, 18.027], [-7.303, -7.878, 17.534], [-4.598, -6.885, 18.608], [-9.218, -3.223, 18.148], [-3.608, -1.407, 17.758], [-4.552, -9.562, 17.592], [-6.434, -2.218, 18.139], [-9.887, -8.884, 18.599], [-11.538, -10.737, 20.137], [-8.856, -9.945, 21.398], [-6.113, -8.868, 20.349], [-11.393, -8.114, 21.586], [-7.95, -1.516, 20.67], [-5.04, -0.613, 20.304], [-6.309, -11.68, 20.88], [-8.253, -4.337, 20.9], [-5.473, -3.39, 21.185], [-2.673, -2.5, 21.037], [-8.648, -7.129, 20.674], [-5.9, -6.205, 21.362], [-3.074, -5.324, 20.96], [-5.058, -10.081, 23.228], [-10.413, -9.44, 24.356], [-7.668, -8.264, 23.596], [-4.925, -7.337, 24.122], [-1.466, -0.833, 23.813], [-10.657, -11.939, 22.922], [-7.797, -11.064, 24.084], [-1.909, -3.66, 24.052], [-7.143, -2.603, 23.933], [-4.277, -1.844, 23.569], [-10.145, -6.517, 24.069], [-7.465, -5.456, 23.812], [-4.668, -4.53, 24.502]]}, "structure_relaxed_in_r2scan": {"lattice_angstrom": [[-8.004, 0.0, 0.0], [-4.002, -12.006, 0.0], [3.827, 3.588, 42.561]], "species": ["Cd", "Cd", "Cd", "Cd", "Cd", "Cd", "Cd", "Cd", "Cd", "Cd", "Cd", "Cd", "Cd", "Cd", "Cd", "Cd", "Cd", "Cd", "Cd", "P", "P", "P", "P", "P", "P", "In", "In", "In", "In", "In", "In", "P", "P", "P", "P", "P", "P", "Ga", "Ga", "Ga", "Ga", "Ga", "Ga", "P", "P", "P", "P", "P", "P", "In", "In", "In", "In", "In", "In", "P", "P", "P", "P", "P", "P", "Ga", "Ga", "Ga", "Ga", "Ga", "Ga", "P", "P", "P", "P", "P", "P", "In", "In", "In", "In", "In", "In", "P", "P", "P", "P", "P", "P", "Ga", "Ga", "Ga", "Ga", "Ga", "Ga", "P", "P", "P", "P", "P", "P", "In", "In", "In", "In", "In", "In", "P", "P", "P", "P", "P", "P", "Ga", "Ga", "Ga", "Ga", "Ga", "Ga", "P", "P", "P", "P", "P", "P", "In", "Cd", "Cd", "Cd", "In", "In", "Cd", "Cd", "Cd", "Cd", "Cd", "Cd", "Cd", "Cd", "Cd", "Cd", "Cd", "Cd", "Cd", "Cd", "Cd", "Cd", "Cd", "Cd", "Cd", "Cd", "Cd", "Cd", "Cd", "Cd", "Cd", "Cd", "Cd", "Cd", "Cd", "Cd", "Cd", "Cd", "Cd", "Cd", "Cd", "Cd", "Cd", "Cd", "Cd", "Cd", "Cd", "Cd", "Cd", "Cd", "Cd", "Cd", "Cd", "Cd", "Cd"], "cartesian_positions_angstrom": [[-9.533, -4.282, -16.182], [-3.251, -2.178, -15.118], [-4.341, -5.688, -15.209], [-5.984, -3.386, -15.318], [-10.444, -7.792, -15.598], [-7.316, -5.997, -15.029], [-2.11, 0.63, -15.041], [-11.398, -10.469, -14.9], [-5.81, -8.475, -15.304], [-5.61, -0.601, -16.058], [-8.303, -1.661, -15.221], [-8.569, -9.953, -15.142], [-9.846, -5.819, -13.455], [-4.062, -3.667, -12.809], [-8.123, -0.259, -12.663], [-7.868, -8.169, -12.963], [-7.95, -3.395, -12.954], [-3.926, -8.157, -12.934], [-8.12, -12.259, -13.074], [-1.949, -3.995, -11.477], [-9.997, -12.014, -11.468], [-5.909, -8.028, -11.459], [-6.068, -3.983, -11.423], [-9.898, -7.976, -11.479], [-2.214, 0.003, -11.419], [-5.989, -6.011, -9.937], [-5.998, -1.993, -9.884], [-6.001, -10.007, -9.897], [-9.974, -10.017, -9.927], [-2.03, -1.963, -9.867], [-1.968, -5.997, -9.869], [-7.967, -6.006, -8.334], [-3.998, -6.0, -8.353], [-7.998, -9.993, -8.333], [-4.017, -2.014, -8.309], [-8.01, -1.995, -8.339], [-3.98, -10.008, -8.362], [-8.0, -8.002, -7.02], [-7.998, -4.0, -7.033], [-3.994, -8.008, -7.045], [-4.001, -4.015, -7.017], [-7.999, -12.0, -7.026], [0.005, 0.006, -7.034], [-10.005, -8.002, -5.718], [-1.994, -4.005, -5.718], [-5.992, -8.005, -5.721], [-6.003, -4.003, -5.714], [-10.003, -12.006, -5.718], [-5.997, -12.001, -5.719], [-10.005, -10.005, -4.164], [-2.001, -6.003, -4.164], [-6.003, -10.005, -4.164], [-6.003, -6.003, -4.164], [-6.003, -2.001, -4.164], [-2.001, -2.001, -4.164], [-8.004, -10.005, -2.616], [-8.004, -6.003, -2.616], [-4.002, -10.005, -2.616], [-4.002, -6.003, -2.616], [-4.002, -2.001, -2.616], [-8.004, -2.001, -2.616], [-8.004, -8.004, -1.308], [-8.004, -4.002, -1.308], [-4.002, -8.004, -1.308], [-4.002, -4.002, -1.308], [-8.004, -12.006, -1.308], [0.0, 0.0, -1.308], [-10.005, -8.004, 0.0], [-2.001, -4.002, 0.0], [-6.003, -8.004, 0.0], [-6.003, -4.002, 0.0], [-10.005, -12.006, 0.0], [-6.003, -12.006, 0.0], [-10.005, -10.005, 1.549], [-2.001, -6.003, 1.549], [-6.003, -10.005, 1.549], [-6.003, -6.003, 1.549], [-6.003, -2.001, 1.549], [-2.001, -2.001, 1.549], [-8.004, -10.005, 3.098], [-8.004, -6.003, 3.098], [-4.002, -10.005, 3.098], [-4.002, -6.003, 3.098], [-4.002, -2.001, 3.098], [-8.004, -2.001, 3.098], [-8.004, -8.004, 4.406], [-8.004, -4.002, 4.406], [-4.002, -8.004, 4.406], [-4.002, -4.002, 4.406], [-8.004, -12.006, 4.406], [0.0, 0.0, 4.406], [-10.007, -8.004, 5.702], [-2.003, -3.996, 5.711], [-6.004, -8.009, 5.707], [-6.005, -3.999, 5.705], [-10.007, -12.007, 5.707], [-6.004, -12.01, 5.713], [-10.02, -10.002, 7.247], [-6.013, -6.004, 7.242], [-10.013, -6.004, 7.245], [-6.01, -10.008, 7.258], [-6.008, -2.0, 7.254], [-2.012, -2.0, 7.27], [-8.022, -10.016, 8.789], [-4.014, -6.005, 8.783], [-8.012, -6.007, 8.783], [-8.004, -1.982, 8.804], [-4.008, -9.992, 8.804], [-4.02, -2.014, 8.814], [-8.039, -8.013, 10.078], [-8.005, -4.0, 10.077], [-4.006, -7.985, 10.1], [-4.056, -0.003, 10.108], [-11.994, -11.984, 10.119], [-4.007, -4.029, 10.109], [-6.032, -8.015, 11.396], [-2.031, 0.007, 11.375], [-10.019, -7.986, 11.404], [-6.016, -4.03, 11.402], [-1.991, -3.946, 11.388], [-6.019, 0.029, 11.454], [-6.157, -6.009, 12.958], [-1.981, -1.944, 12.911], [-10.014, -9.969, 12.944], [-6.09, -2.006, 12.869], [-9.802, -5.951, 12.867], [-6.084, -10.046, 12.93], [-3.873, -5.7, 14.876], [-4.151, -0.636, 14.684], [-4.057, -10.928, 14.859], [-7.986, -1.843, 15.05], [-8.076, -9.75, 15.077], [-8.088, -6.264, 15.108], [-2.59, -3.102, 15.375], [-5.492, -8.152, 15.139], [-10.536, -8.256, 15.344], [-5.634, -3.435, 15.278], [-9.937, -11.546, 16.992], [-0.82, -0.409, 17.544], [-6.944, -5.037, 17.69], [-9.81, -6.163, 17.772], [-7.268, -10.691, 17.894], [-4.079, -4.261, 17.732], [-7.278, -7.882, 17.497], [-4.618, -6.848, 18.685], [-9.242, -3.28, 18.134], [-3.592, -1.469, 18.029], [-4.481, -9.545, 17.644], [-6.428, -2.232, 18.115], [-9.822, -8.969, 18.629], [-11.477, -10.678, 20.409], [-8.722, -10.02, 21.561], [-6.137, -8.885, 20.314], [-11.362, -8.1, 21.916], [-7.94, -1.539, 20.747], [-5.095, -0.738, 20.5], [-6.283, -11.716, 20.673], [-8.278, -4.378, 20.778], [-5.59, -3.368, 21.778], [-2.708, -2.53, 21.177], [-8.732, -7.181, 20.768], [-5.972, -6.189, 21.344], [-3.145, -5.321, 21.074], [-4.916, -10.082, 23.53], [-10.284, -9.473, 24.876], [-7.726, -8.226, 23.742], [-4.988, -7.262, 24.273], [-1.359, -0.843, 23.892], [-10.484, -11.95, 23.222], [-7.633, -11.026, 24.43], [-1.808, -3.671, 24.138], [-7.061, -2.551, 24.482], [-4.158, -1.81, 23.983], [-10.143, -6.521, 24.505], [-7.397, -5.388, 23.998], [-4.55, -4.52, 24.81]]}}], "notes_on_the_results": {"notes": ["in cells 1, 2 and 3 the two interfaces together are rich in the semiconductor's anions, as the search could choose among a face's endings and add atoms; a real contact with fewer to draw on could have another barrier", "the search could add or remove atoms at the chemical potentials given, as if from a reservoir, and the interface energy includes what that gained; had the two crystals been their only source, with pure elements left over or the alloy's proportions shifted, the same cells would give 0.67 J/m², or less if those elements reacted in turn", "along (001) this ordered alloy is a stack of pure planes, and the search tried only three of each face's four endings, so which parent compound's layer meets the contact, and a surplus of up to a plane, may come from that limit or from only a slight preference"]}, "run_times": ["structure search with the learned potential PET-MAD, 4 runs (108 to 179 atoms): 601 to 1,233 s each on 16 vCPUs (AMD EPYC).", "r²SCAN relaxation in our DFT code, 4 runs (108 to 179 atoms): 151 to 737 s each on 16 vCPUs (AMD EPYC).", "r²SCAN single point in our DFT code (108 atoms): 771 s on 16 vCPUs (AMD EPYC).", "r²SCAN single point in our DFT code, 3 runs (162 to 179 atoms): 153 to 175 s each on 60 vCPUs (AMD EPYC, Intel Xeon)."]}